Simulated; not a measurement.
{"formula": "GeSi", "space_group": "F-43m", "property": "point defect", "of": {"defect": "Sr on Ge's site"}, "method": {"name": "HSE06 supercell at one k-point, with the atoms relaxed from where r²SCAN left them after a search in PBEsol, and corrected for its size, with r²SCAN's changes of energy in a larger supercell of 256 atoms", "program": "VASP 6.6.1, with our DFT code for the band gap and the permittivities, our DFT code for the step to the valence-band top, and pydefect 0.10.1 for the correction", "known_error": "This sort of defect wasn't checked systematically, but donors' levels deeper than 0.1 eV were 0.3 eV from measured ones on average, and anion vacancies' 0.5 eV; those tests had no larger supercell and no relaxation in the hybrid. This method failed a later check on impurities of many sorts, though it would have passed without the cases in Ge. It missed 11 of 52 measured levels, and we allowed at most a fifth. With each missed one put at a band edge, it was off by 17% of the gap on average, and a guess of mid-gap by 24%. That leaves out 54 more, which it hadn't settled or hadn't been run for. Of the 33 in hosts other than Ge it missed 2, and was off by 9%, against that guess's 24%. Any check of this hybrid's levels against measurement, here or in the notes, used r²SCAN's step from the supercell's highest filled level to the valence-band top. None was repeated with the hybrid's own step, which is used here. That step is calculated in our DFT code, and is taken to be the same in VASP. None of our checks against measurement used the larger supercell that is used here, or its k-point."}, "notes": ["Charges from 0 to −2 were calculated, in a supercell of 54 atoms whose images lie 11.8 Å apart. There, at one mean-value k-point, away from Γ, VASP relaxed ten defect structures with PBEsol, and then, with r²SCAN, the best at each charge that the defect held. A relaxation stops, often at its first step in the second functional, once it is predicted to gain under 4 meV more in the first or 8 meV in the second, and that gain is counted. One that runs out of steps may have up to 50 meV left. The size correction (after Kumagai and Oba) uses a static permittivity of 13.0."], "caution": "Some of these results are doubtful; see the notes after them.", "structure": {"cell": {"a": 5.545}, "sites": [["Ge", "4a", 0, 0, 0], ["Si", "4c", 0.25, 0.25, 0.25]], "relaxed_in": "r²SCAN", "starting_structure": "a calculated one from the Materials Project"}, "values": {"host_band_gap_eV": 1.1, "stable_charges": [0, -1, -2], "further_charges_may_be_stable": true, "transition_levels": [{"charges": "0/-1", "above_valence_band_eV": 0.33, "below_conduction_band_eV": 0.77}, {"charges": "-1/-2", "above_valence_band_eV": 0.77, "below_conduction_band_eV": 0.33}]}, "ground_state": {"method": "r²SCAN", "program": "our DFT code", "energy_above_hull_meV_per_atom": 13, "magnetic_order": "none"}, "notes_on_the_results": {"notes": ["VASP then relaxed the perfect cell and three of the defect's structures in HSE06, on the same lattice. The perfect cell's atoms hardly moved. The valence-band top is the perfect cell's highest level, moved by HSE06's own step from its k-point to the true top, and the gap of 1.1 eV is HSE06's by our DFT code. The step from the perfect cell's highest filled level to the valence-band top is 0.26 eV, by two HSE06 runs in our DFT code on r²SCAN's structures: the perfect supercell at its one k-point, and the crystal's own cell on a k-mesh. Having only one k-point shifts that level, usually downwards through the exact exchange, and counting the step from it cancels that error.", "With r²SCAN, VASP also relaxed the states that come within 1 eV of being stable in a larger supercell, of 256 atoms whose images lie 19.2 Å apart, and corrected them likewise. That changed their energies by +0.98 eV at 0, +0.45 eV at −1 and +0.08 eV at −2. That cell is body-centred cubic, and its one k-point, the zone's corner P, at (¼, ¼, ¼), keeps the whole symmetry of a tetrahedral site. The first cell's k-point doesn't, and so it splits degenerate levels, and can lower a defect's energy and distort it falsely. So a distortion that is described here may be partly or wholly false. HSE06 wasn't run in that cell, and its energies at those charges are given the same changes. A still larger cell might move a level by up to as much again, either way.", "The structure changes from the first supercell to the larger, by about 0.5 Å at a charge of 0 and 0.3 Å at a charge of −1. So that change of energy includes a change of form, which the hybrid may not share, and the levels beside such a charge are less sure.", "Only one spin was run at each charge in the larger supercell. At a charge of 0, a state with more unpaired electrons may lie as low there or lower, and would then move any level beside that charge. In the larger supercell the last filled orbital at a charge of 0 is the defect's own, and lies in the gap, so a charge of +1 may well be stable too.", "As the Fermi level rises through the gap, the defect's charge goes from 0 to −1, then −2. (0/−1) lies 0.33 eV above the valence-band top and 0.77 eV below the conduction-band bottom. (−1/−2) lies 0.77 eV above the valence-band top and 0.33 eV below the conduction-band bottom. No positive state was found to be stable in the gap.", "At a charge of −2, it has 6 Si at 3.02 to 3.54 Å and 4 Ge at 3.26 Å, where Ge had 4 Si at 2.40 Å, and lies 1.2 Å off the site, and 2 Si atoms have moved 1.3 Å away from the defect's site. At a charge of −1, with one unpaired electron and 44% of the atoms' spin on one Si and two Ge, it has 4 Si at 2.81 to 2.97 Å and 2 Ge at 3.15 Å, where Ge had 4 Si at 2.40 Å, and lies 1.2 Å off the site, and one Si atom has moved 1.4 Å away from the defect's site. At a charge of 0, it has 5 Si at 2.80 to 3.41 Å and 4 Ge at 3.18 to 3.40 Å, where Ge had 4 Si at 2.40 Å, and lies 1.3 Å off the site, and one Si atom has moved 1.3 Å away from the defect's site.", "The defect's own relaxation in HSE06 gained 0.01 eV at 0, 0.01 eV at −1 and 0.01 eV at −2.", "No figures are given for its capture of an electron at a charge of 0, since the atoms' relaxation between the two charges was calculated only in the first supercell, whose k-point can distort them falsely.", "No run was made at a positive charge, since the search stops where PBEsol shows no level of the defect's own for more holes, so such a state isn't ruled out.", "Each charge's spin was chosen at a k-point that splits degenerate levels, and in PBEsol unless another came close there, so a higher one may be the true one. At a charge of 0 the larger supercell changed the energy by far more than is usual, which may come from the first cell's k-point or from a change of structure, so the energies and levels there are less sure. Only the nearest neighbours are listed, so longer bonds may be left out.", "Another form of this crystal is 5 meV per atom lower, so this one may be unstable to a distortion that this supercell can't hold.", "The remaining notes are on the crystal's structure and ground state.", "At its size, the gap in r²SCAN is typically 20 to 40% too narrow, by our tests, and can be under half the real one."]}, "run_times": {"this_property": ["Our DFT code, r²SCAN single point (2 atoms, 6×6×6 k-mesh): 2 s on 4 vCPUs (AMD EPYC 9R05).", "Our DFT code, HSE06 single point with band energies (2 atoms, 7×7×7 k-mesh, bands at 3 k-points): 6 s on 16 vCPUs (AMD EPYC).", "Our DFT code, r²SCAN single point with band energies (2 atoms, 432 k-points, bands at 4 k-points): 3 s on 4 vCPUs (Intel Xeon 6975P-C).", "Our DFT code, r²SCAN DFPT Γ-point phonons, permittivity and Born charges with their ground state (2 atoms, 7×7×7 k-mesh, 10×10×10 k-mesh for the density and further k-points of its own for the field's response): 12 s on 4 vCPUs (Intel Xeon 6975P-C).", "pydefect, finite-size charge corrections, 14 runs: 2 to 5 s each on 4 vCPUs, summing to 39 s.", "Our DFT code, HSE06 single point of the perfect supercell for the step to the valence-band top (54 atoms, 1 k-point): 18 s on 16 vCPUs (Intel Xeon).", "Our DFT code, HSE06 single point with band edges for the step to the valence-band top (2 atoms, 576 k-points): 9 s on 16 vCPUs (Intel Xeon).", "Its runs, timed or not, include those on the perfect crystal, and the semilocal search for the defect's structures."]}}